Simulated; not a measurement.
{"formula": "Cs3As2Br9", "space_group": "P-3m1", "property": "refractive index and optical absorption", "method": {"name": "r²SCAN+rVV10 by independent particles, moved to HSE06's gap, without excitons, local fields, phonons or spin–orbit coupling", "program": "dft", "known_error": "In our tests on 54 crystals with direct gaps over 1.2 eV, it missed the refractive index measured below the gap by 3% on average, while Abbe numbers were about a quarter too high, and absorption near the edge was often only half the measured."}, "notes": ["The onsets share the error of HSE06's gap. In our tests on 150 semiconductors to which it gave 1 to 4 eV, HSE06 missed the measured gap by 0.3 eV on average, and was up to about 1 eV too narrow in ionic ones.", "The remaining notes are on the crystal's structure and ground state.", "The gap of a halide in r²SCAN+rVV10 is typically 25 to 35% too narrow, by our tests."], "values": {"refractive_index_at_long_wavelengths": 2.24, "electronic_permittivity": 5.02, "refractive_index_at_589_nm": 2.48, "refractive_index_at_589_nm_by_polarisation": {"across c": 2.47, "along c": 2.5}, "birefringence_at_long_wavelengths": 0.011, "birefringence_at_589_nm": 0.03, "abbe_number": null, "onset_of_direct_absorption_at_1_per_μm_eV": 2.6, "onset_above_band_gap_eV": 0.05, "onset_of_direct_absorption_at_10_per_μm_eV": 2.91, "direct_absorption_at_589_nm_per_μm": 0, "efficiency_of_an_ideal_solar_cell_0.5_μm_thick_by_direct_absorption_percent": 10.2}, "structure": {"cell": {"a": 7.634, "c": 9.359}, "sites": [["Cs", "1a", 0, 0, 0], ["Cs", "2d", "1/3", "2/3", 0.3245], ["As", "2d", "1/3", "2/3", 0.8114], ["Br", "3e", 0.5, 0, 0], ["Br", "6i", 0.1735, 0.8265, 0.6674]], "relaxed_in": "r²SCAN+rVV10", "starting_structure": "a calculated one, made by putting other elements into a structure from the Materials Project or the Crystallography Open Database and relaxing it with the learned potential PET-OMat"}, "ground_state": {"method": "r²SCAN+rVV10", "program": "dft", "energy_above_hull_meV_per_atom": 0, "magnetic_order": "none"}, "notes_on_the_results": {"notes": ["Every transition is moved up by 0.45 eV, which makes the least direct gap 2.55 eV, as in HSE06. That is also its band gap.", "The transition across r²SCAN+rVV10's least direct gap, at Γ, is allowed: its Kane energy 2|p|²/m is 2.11 eV, as a mean over polarisations (0.00 across c and 6.3 along c).", "Some polarisation reaches 1 per μm at 2.55 eV, and at 2.84 eV all of them do, a spread of 0.29 eV. By axis, it is first reached at 2.84 eV across c and 2.55 eV along c.", "Up to 10 eV, the mean ε₂, smoothed by 0.1 eV, has peaks of 8.3 at 3.7 eV, 5.4 at 4.8 eV and 5.3 at 8.3 eV.", "The mean index rises by 0.3157 from 656 to 486 nm, for an Abbe number of 4.7, which doesn't count, since the crystal absorbs at or near those wavelengths.", "Sunlight (AM1.5G) offers 5.6 mA/cm² above the band gap of 2.55 eV, of which a film 500 nm thick on a mirror, with no reflection at its front, absorbs 4.9. With only the radiative loss of a perfect absorber with that gap, a film's efficiency would be 10.2%."]}, "run_times": {"this_property": ["HSE06 single point with band energies (14 atoms, 18 k-points, bands at 3 k-points): 24 s on 16 vCPUs (AMD EPYC).", "r²SCAN+rVV10 single point with independent-particle optics (14 atoms, 36 k-points, 141 bands, k·p interpolation between the k-points): 52 s on 4 vCPUs (AMD EPYC).", "r²SCAN+rVV10 single point with independent-particle optics (14 atoms, 36 k-points, 1 k-point for the optics, 29 empty bands): 30 s on 4 vCPUs (AMD EPYC).", "Together these used 12 vCPU-minutes."]}}